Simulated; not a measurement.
{"formula": "SrIn2Bi", "space_group": "P4/mmm", "property": "electric field gradients and quadrupole couplings", "method": {"name": "r²SCAN+rVV10", "program": "dft", "known_error": "In our tests on 74 crystals, 83 quadrupole couplings of various elements lay typically 10% from the measured ones, and within 25% four times in five, though small ones can be far off."}, "notes": ["The gradients are for atoms at rest. Vzz is the tensor's principal value of largest size. A coupling is the size of eQVzz/h, for the isotope's tabulated quadrupole moment Q (Stone, IAEA, INDC(NDS)-0833, 2021, and for Bi arXiv:2503.19488). The gradients are calculated with harder PAW data than usual, which can change the gradients at elements other than Bi by about a tenth.", "Spin–orbit coupling is left out, which can move the gradients at and beside In and Bi. In our tests it moved some heavy elements' by next to nothing, and Bi's in Bi₂Se₃ by over half."], "caution": "Some of these results are doubtful; see the notes after them.", "structure": {"cell": {"a": 4.782, "c": 5.148}, "sites": [["Sr", "1a", 0, 0, 0], ["In", "2e", 0, 0.5, 0.5], ["Bi", "1c", 0.5, 0.5, 0]], "relaxed_in": "r²SCAN+rVV10", "starting_structure": "a calculated one from the Alexandria database"}, "values": {"sites": {"Sr": {"Vzz_1e21_V_per_m2": 1.94, "asymmetry": 0.0, "isotope": "87Sr", "quadrupole_coupling_size_MHz": 14.3, "highest_NQR_line_MHz": 2.38}, "In": {"Vzz_1e21_V_per_m2": -7.05, "asymmetry": 0.59, "isotope": "115In", "quadrupole_coupling_size_MHz": 132, "highest_NQR_line_MHz": 21.3}, "Bi": {"Vzz_1e21_V_per_m2": 57.6, "asymmetry": 0.0, "Vzz_axis": "along c", "isotope": "209Bi", "quadrupole_coupling_size_MHz": 587, "highest_NQR_line_MHz": 97.9}}}, "ground_state": {"method": "r²SCAN+rVV10", "program": "dft", "energy_above_hull_meV_per_atom": 63, "magnetic_order": "none"}, "notes_on_the_results": {"notes": ["By Löwdin's projections, Bi's p orbital along the axis of Vzz holds 0.94 electrons, and the two across it 1.17 each on average. These counts move charge from anions to cations, so they compare only between sites with like neighbours, and to about 0.03 electron. In our tests such counts followed large changes of a gradient, but not always those of about 10%.", "At Sr and In, a coarser mesh of k-points may change the gradient by up to a quarter, or by 0.04 × 10²¹ V/m² where it is small."]}, "run_times": {"this_property": ["r²SCAN+rVV10 single point with electric field gradients, 2 runs (4 atoms, 800 eV cutoff): 14 s (3,168 k-points) and 31 s (8,624 k-points) on 16 vCPUs (AMD EPYC).", "r²SCAN+rVV10 single point (4 atoms, 1,764 k-points): 26 s on 4 vCPUs (AMD EPYC).", "Together these used 14 vCPU-minutes."]}}